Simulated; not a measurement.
{"formula": "Sr2RuCu3Ge4", "space_group": "P-4m2", "property": "Mössbauer parameters", "of": {"nucleus": "99Ru"}, "method": {"name": "r²SCAN", "program": "dft", "known_error": "In our tests its isomer shifts missed 11 measured ones by 0.06 mm/s on average, of a range of 1.9."}, "notes": ["The parameters are for atoms at rest. Velocities are for the γ ray of 89.4 keV. The coupling is eQVzz, for the excited level's tabulated quadrupole moment Q of +231 mb (Stone, IAEA, INDC(NDS)-0833, 2021).", "The hyperfine field rests on the calculated magnetic order, leaves out its orbital and dipolar parts, which can be as large, and isn't given as a value. In our tests on two oxides, with parallel spins, it was 0.9 and 2.9 times the measured one.", "The isomer shift is against Ru metal, from the density at the nucleus by a straight line that is fitted to the measured shifts of 11 sites. Four of those are complex ions, which we calculated in salts of our own choice. We haven't compared this nucleus's calculated couplings with measured ones.", "The gradients are those of the magnetic state, whose order, uneven filling of the orbitals or slight distortion can give a site a gradient or an asymmetry that the structure's symmetry forbids."], "caution": "The crystal's structure or ground state is in some doubt; see the notes after the results.", "values": {"sites": {"Ru": {"isomer_shift_mm_per_s": -0.37, "quadrupole_coupling_mm_per_s": -0.33, "Vzz_1e21_V_per_m2": -4.2, "asymmetry": 0, "Vzz_axis": "along c", "contact_hyperfine_field_T": null}}}, "structure": {"cell": {"a": 4.227, "c": 10.36}, "sites": [["Sr", "2g", 0, 0.5, 0.2535], ["Ru", "1a", 0, 0, 0], ["Cu", "1b", 0.5, 0.5, 0], ["Cu", "2g", 0, 0.5, 0.6301], ["Ge", "1c", 0.5, 0.5, 0.5], ["Ge", "1d", 0, 0, 0.5], ["Ge", "2g", 0, 0.5, 0.8759]], "relaxed_in": "r²SCAN", "starting_structure": "a calculated one from the Alexandria database"}, "ground_state": {"method": "r²SCAN", "program": "dft", "energy_above_hull_meV_per_atom": 67, "magnetic_order": "antiferromagnetic"}, "notes_on_the_results": {"notes": ["At Ru the calculation gives a contact hyperfine field of size 4.8 T.", "By Löwdin's projections, Ru's d orbitals hold 7.48 electrons, and dxy + dx²−y² − (dxz + dyz)/2 − dz² is −0.26, with z along the axis of Vzz. These counts move charge from anions to cations, so they compare only between sites with like neighbours, and to about 0.03 electron. A positive imbalance makes Vzz more positive, but uneven p orbitals, which aren't counted, often outweigh it.", "The remaining notes are on the crystal's structure and ground state.", "Only some starts reach its moments, and DFT often gives such a metal moments that the real one lacks, so this one's may not be real.", "The ground state leaves out spin–orbit coupling, which is strong on Ru, and can change or remove the moments, and with them the order and any gap."]}, "run_times": {"this_property": ["r²SCAN single point with electric field gradients, 2 runs (20 atoms, spin-polarised): 1.8 min (243 k-points) and 2.4 min (512 k-points) on 16 vCPUs (AMD EPYC).", "r²SCAN single point (20 atoms, 243 k-points, spin-polarised): 2.1 min on 16 vCPUs (AMD EPYC).", "Together these used 1.7 vCPU-hours."]}}